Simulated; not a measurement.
{"material": "Ge/Si₀.₅₆₂₅Ge₀.₃₇₅Sn₀.₀₆₂₅ on Ge(001)", "family": "junctions of silicon, germanium and tin", "design": {"substrate": "Ge", "face": "001", "first": "Ge", "second": "Si0.5625Ge0.375Sn0.0625"}, "junction": "Ge/Si₀.₅₆₂₅Ge₀.₃₇₅Sn₀.₀₆₂₅ on Ge(001)", "substrate": "Ge", "face": "001", "method": "VASP. Each layer is strained to the substrate's lattice and relaxed in r²SCAN+rVV10. Its band edges are HSE06's, plus the shift that spin–orbit coupling gives the valence edge in r²SCAN. A superlattice of the two, relaxed in r²SCAN, lines them up. An alloy's conduction edge is the centre of its lowest unfolded valley. Its valence edge comes from the centre of its cell's three top levels, split again by the standard three-band formula, with its parents' calculated splitting under this strain and the cell's own strength of spin–orbit coupling.", "check_against_measurements": {"summary": "Against 19 measured junctions on (001), the barrier for holes missed by 0.10 eV on average, which passed narrowly. Most were measured by only one laboratory each, 17 have pure silicon as one side, and only three differ in tin, by up to 10%. The four barriers for electrons all join silicon to alloys with at most 35% germanium, so those in germanium-rich or tin alloys are unchecked, as are junctions of germanium with its tin alloys, the (110) face and the gaps.", "properties": {"barrier for holes": {"bar": "met", "least_change_taken_as_resolved": "0.2 eV"}, "barrier for electrons": {"bar": "missed, with only four measured junctions against the six needed, though those were 0.05 eV off on average", "least_change_taken_as_resolved": "0.2 eV"}}}, "limits": "The atoms are at rest and the interfaces abrupt. Each layer is taken as coherent and uniform, whether or not it could be grown so. This method's gaps are mostly too small, by up to about 0.3 eV in cubic III–V compounds, 0.5 in cubic II–VI ones and 0.9 in ZnO, so it can close a narrow gap that is really open. Against the centre of the top levels in cells of 256 atoms, in r²SCAN without spin–orbit coupling, an alloy's valence edge was mostly within 0.04 eV, but up to 0.12 too low in alloys of very unlike anions, whose highest, partly localised level lay up to 0.18 above it. The small cell also mixes the valleys, so the conduction edge can lie 0.3 eV above the cell's lowest level, and is then uncertain by about 0.1.", "definition": "A barrier is the step in energy that a carrier meets in passing from the first layer into the second, as the mean of the superlattice's two interfaces. For electrons it is the second layer's conduction edge less the first's, and for holes the first layer's valence edge less the second's.", "barriers_eV": {"HSE06": {"electrons": -0.282, "holes": 0.22}, "HSE06 with spin–orbit coupling": {"electrons": -0.282, "holes": 0.282}}, "alignment_as_calculated": "of type II, with electrons in the second layer and holes in the first, whose edges lie 0.43 eV apart", "first_layer": {"material": "Ge", "cell": "four atoms", "unstrained_a_by_Vegards_law_A": 5.65, "mean_strain_in_plane_percent": 0.0, "strain_along_growth_axis_percent": 0.0, "mean_tensile_stress_in_plane_GPa": -0.0, "mean_bond_lengths_A": {"Ge–Ge": 2.447}, "band_gap_eV": {"HSE06": 0.812, "HSE06 with spin–orbit coupling": 0.716}, "HSE06_valleys_above_conduction_edge_eV": {"L": [-0.0, -0.0, 0.0, 0.0], "Γ": [0.09], "Δ": [0.24, 0.24, 0.24], "X": [0.44, 0.44, 0.44]}, "r2SCAN_splitting_of_top_two_valence_bands_eV": 0.0, "structure_before_relaxing": {"cell_A": [[3.995, 0.0, 0.0], [0.0, 3.995, 0.0], [0.0, 0.0, 5.65]], "symbols": ["Ge", "Ge", "Ge", "Ge"], "positions_A": [[0.0, 0.0, 0.706], [1.998, 0.0, 2.119], [1.998, 1.998, 3.531], [0.0, 1.998, 4.944]]}, "structure_after_relaxing": {"cell_A": [[3.995, 0.0, 0.0], [0.0, 3.995, 0.0], [0.0, 0.0, 5.65]], "symbols": ["Ge", "Ge", "Ge", "Ge"], "positions_A": [[0.0, 0.0, 0.706], [1.998, 0.0, 2.119], [1.998, 1.998, 3.531], [0.0, 1.998, 4.944]]}}, "second_layer": {"material": "Si0.5625Ge0.375Sn0.0625", "cell": "one special quasirandom structure of 32 atoms", "unstrained_a_by_Vegards_law_A": 5.582, "mean_strain_in_plane_percent": 1.22, "strain_along_growth_axis_percent": -1.09, "mean_tensile_stress_in_plane_GPa": 2.0, "mean_bond_lengths_A": {"Ge–Ge": 2.464, "Ge–Sn": 2.586, "Si–Ge": 2.418, "Si–Si": 2.38, "Si–Sn": 2.532}, "band_gap_eV": {"HSE06": 0.749, "HSE06 with spin–orbit coupling": 0.716}, "HSE06_valleys_above_conduction_edge_eV": {"Δ": [0.24, 0.24, 0.0], "X": [0.3, 0.31, 0.14], "L": [0.47, 0.46, 0.46, 0.51], "Γ": [1.38]}, "splitting_of_top_two_valence_bands_from_its_parents_under_this_strain_eV": 0.125, "small_cells_own_highest_level_above_the_valence_edge_eV": -0.018, "structure_before_relaxing": {"cell_A": [[7.99, 0.0, 0.0], [0.0, 7.99, 0.0], [0.0, 0.0, 11.038]], "symbols": ["Si", "Si", "Ge", "Si", "Si", "Ge", "Ge", "Si", "Ge", "Si", "Ge", "Sn", "Ge", "Si", "Ge", "Si", "Si", "Si", "Si", "Ge", "Si", "Si", "Si", "Si", "Sn", "Si", "Si", "Ge", "Ge", "Ge", "Si", "Ge"], "positions_A": [[0.0, 0.0, 0.69], [1.998, 0.0, 2.07], [1.998, 1.998, 3.449], [0.0, 1.998, 4.829], [0.0, 0.0, 6.209], [1.998, 0.0, 7.588], [1.998, 1.998, 8.968], [0.0, 1.998, 10.348], [0.0, 3.995, 0.69], [1.998, 3.995, 2.07], [1.998, 5.993, 3.449], [0.0, 5.993, 4.829], [0.0, 3.995, 6.209], [1.998, 3.995, 7.588], [1.998, 5.993, 8.968], [0.0, 5.993, 10.348], [3.995, 0.0, 0.69], [5.993, 0.0, 2.07], [5.993, 1.998, 3.449], [3.995, 1.998, 4.829], [3.995, 0.0, 6.209], [5.993, 0.0, 7.588], [5.993, 1.998, 8.968], [3.995, 1.998, 10.348], [3.995, 3.995, 0.69], [5.993, 3.995, 2.07], [5.993, 5.993, 3.449], [3.995, 5.993, 4.829], [3.995, 3.995, 6.209], [5.993, 3.995, 7.588], [5.993, 5.993, 8.968], [3.995, 5.993, 10.348]]}, "structure_after_relaxing": {"cell_A": [[7.99, 0.0, 0.0], [0.0, 7.99, 0.0], [0.0, 0.0, 11.042]], "symbols": ["Si", "Si", "Ge", "Si", "Si", "Ge", "Ge", "Si", "Ge", "Si", "Ge", "Sn", "Ge", "Si", "Ge", "Si", "Si", "Si", "Si", "Ge", "Si", "Si", "Si", "Si", "Sn", "Si", "Si", "Ge", "Ge", "Ge", "Si", "Ge"], "positions_A": [[-0.011, 0.001, 0.681], [2.001, 0.021, 1.984], [1.95, 1.965, 3.452], [-0.032, 1.952, 4.847], [-0.039, 0.119, 6.284], [1.993, 0.025, 7.546], [2.0, 1.991, 9.004], [-0.029, 1.966, 10.367], [-0.023, 3.998, 0.687], [1.913, 3.977, 2.108], [2.066, 6.024, 3.348], [-0.025, 6.032, 4.849], [0.014, 3.875, 6.283], [2.004, 3.97, 7.626], [1.955, 5.997, 8.953], [-0.03, 6.027, 10.361], [4.004, 0.044, 0.686], [5.987, 0.02, 2.036], [6.035, 1.975, 3.455], [4.024, 1.97, 4.819], [4.036, 0.004, 6.223], [6.002, 0.023, 7.604], [5.993, 1.94, 9.004], [4.026, 1.875, 10.287], [4.013, 3.951, 0.685], [6.074, 3.977, 2.165], [5.924, 6.015, 3.351], [4.026, 6.022, 4.813], [3.985, 3.993, 6.234], [5.987, 3.975, 7.682], [6.034, 6.048, 8.96], [4.024, 6.111, 10.291]]}}, "superlattice_before_relaxing": {"cell_A": [[7.99, 0.0, 0.0], [0.0, 7.99, 0.0], [0.0, 0.0, 33.513]], "symbols": ["Ge", "Ge", "Ge", "Ge", "Ge", "Ge", "Ge", "Ge", "Ge", "Ge", "Ge", "Ge", "Ge", "Ge", "Ge", "Ge", "Ge", "Ge", "Ge", "Ge", "Ge", "Ge", "Ge", "Ge", "Ge", "Ge", "Ge", "Ge", "Ge", "Ge", "Ge", "Ge", "Ge", "Ge", "Ge", "Ge", "Ge", "Ge", "Ge", "Ge", "Ge", "Ge", "Ge", "Ge", "Ge", "Ge", "Ge", "Ge", "Si", "Si", "Ge", "Si", "Si", "Ge", "Ge", "Si", "Ge", "Si", "Ge", "Sn", "Ge", "Si", "Ge", "Si", "Si", "Si", "Si", "Ge", "Si", "Si", "Si", "Si", "Sn", "Si", "Si", "Ge", "Ge", "Ge", "Si", "Ge", "Si", "Si", "Ge", "Si", "Ge", "Si", "Ge", "Sn", "Si", "Si", "Si", "Ge", "Sn", "Si", "Si", "Ge"], "positions_A": [[7.99, 7.99, 0.706], [1.998, 7.99, 2.119], [1.998, 1.998, 3.531], [7.99, 1.998, 4.944], [7.99, 7.99, 6.356], [1.998, 7.99, 7.769], [1.998, 1.998, 9.181], [7.99, 1.998, 10.594], [7.99, 7.99, 12.006], [1.998, 7.99, 13.419], [1.998, 1.998, 14.831], [7.99, 1.998, 16.244], [7.99, 3.995, 0.706], [1.998, 3.995, 2.119], [1.998, 5.993, 3.531], [7.99, 5.993, 4.944], [7.99, 3.995, 6.356], [1.998, 3.995, 7.769], [1.998, 5.993, 9.181], [7.99, 5.993, 10.594], [7.99, 3.995, 12.006], [1.998, 3.995, 13.419], [1.998, 5.993, 14.831], [7.99, 5.993, 16.244], [3.995, 7.99, 0.706], [5.993, 7.99, 2.119], [5.993, 1.998, 3.531], [3.995, 1.998, 4.944], [3.995, 7.99, 6.356], [5.993, 7.99, 7.769], [5.993, 1.998, 9.181], [3.995, 1.998, 10.594], [3.995, 7.99, 12.006], [5.993, 7.99, 13.419], [5.993, 1.998, 14.831], [3.995, 1.998, 16.244], [3.995, 3.995, 0.706], [5.993, 3.995, 2.119], [5.993, 5.993, 3.531], [3.995, 5.993, 4.944], [3.995, 3.995, 6.356], [5.993, 3.995, 7.769], [5.993, 5.993, 9.181], [3.995, 5.993, 10.594], [3.995, 3.995, 12.006], [5.993, 3.995, 13.419], [5.993, 5.993, 14.831], [3.995, 5.993, 16.244], [7.98, 0.001, 17.631], [2.001, 0.021, 18.934], [1.95, 1.965, 20.402], [7.958, 1.952, 21.797], [7.952, 0.119, 23.234], [1.993, 0.025, 24.496], [2.0, 1.991, 25.954], [7.961, 1.966, 27.317], [7.968, 3.998, 17.637], [1.913, 3.977, 19.058], [2.066, 6.024, 20.298], [7.965, 6.032, 21.799], [0.014, 3.875, 23.233], [2.004, 3.97, 24.576], [1.955, 5.997, 25.903], [7.96, 6.027, 27.311], [4.004, 0.044, 17.636], [5.987, 0.02, 18.986], [6.035, 1.975, 20.405], [4.024, 1.97, 21.769], [4.036, 0.004, 23.173], [6.002, 0.023, 24.554], [5.993, 1.94, 25.954], [4.026, 1.875, 27.237], [4.013, 3.951, 17.635], [6.074, 3.977, 19.115], [5.924, 6.015, 20.301], [4.026, 6.022, 21.763], [3.985, 3.993, 23.184], [5.987, 3.975, 24.632], [6.034, 6.048, 25.91], [4.024, 6.111, 27.241], [7.98, 0.001, 28.673], [2.001, 0.021, 29.976], [1.95, 1.965, 31.444], [7.958, 1.952, 32.839], [7.968, 3.998, 28.679], [1.913, 3.977, 30.101], [2.066, 6.024, 31.34], [7.965, 6.032, 32.841], [4.004, 0.044, 28.678], [5.987, 0.02, 30.028], [6.035, 1.975, 31.447], [4.024, 1.97, 32.811], [4.013, 3.951, 28.678], [6.074, 3.977, 30.157], [5.924, 6.015, 31.343], [4.026, 6.022, 32.805]]}, "superlattice_after_relaxing": {"cell_A": [[7.99, 0.0, 0.0], [0.0, 7.99, 0.0], [0.0, 0.0, 33.513]], "symbols": ["Ge", "Ge", "Ge", "Ge", "Ge", "Ge", "Ge", "Ge", "Ge", "Ge", "Ge", "Ge", "Ge", "Ge", "Ge", "Ge", "Ge", "Ge", "Ge", "Ge", "Ge", "Ge", "Ge", "Ge", "Ge", "Ge", "Ge", "Ge", "Ge", "Ge", "Ge", "Ge", "Ge", "Ge", "Ge", "Ge", "Ge", "Ge", "Ge", "Ge", "Ge", "Ge", "Ge", "Ge", "Ge", "Ge", "Ge", "Ge", "Si", "Si", "Ge", "Si", "Si", "Ge", "Ge", "Si", "Ge", "Si", "Ge", "Sn", "Ge", "Si", "Ge", "Si", "Si", "Si", "Si", "Ge", "Si", "Si", "Si", "Si", "Sn", "Si", "Si", "Ge", "Ge", "Ge", "Si", "Ge", "Si", "Si", "Ge", "Si", "Ge", "Si", "Ge", "Sn", "Si", "Si", "Si", "Ge", "Sn", "Si", "Si", "Ge"], "positions_A": [[7.986, 8.115, 0.805], [2.029, 8.018, 2.134], [2.032, 2.005, 3.561], [7.993, 2.0, 4.939], [7.992, 7.99, 6.353], [1.995, 7.985, 7.777], [2.001, 2.004, 9.179], [7.991, 2.011, 10.584], [7.991, 7.984, 11.953], [1.964, 7.983, 13.387], [1.963, 1.967, 14.818], [7.984, 1.967, 16.289], [7.983, 3.879, 0.735], [2.015, 3.971, 2.106], [1.997, 5.989, 3.506], [7.993, 5.993, 4.932], [7.992, 3.998, 6.352], [1.997, 4.001, 7.768], [1.999, 5.986, 9.186], [7.991, 5.976, 10.583], [7.991, 3.998, 12.022], [1.992, 3.999, 13.45], [1.978, 6.021, 14.844], [7.983, 6.021, 16.294], [4.003, 7.997, 0.675], [5.964, 8.017, 2.149], [5.96, 2.005, 3.572], [3.993, 2.004, 4.998], [3.993, 7.976, 6.368], [5.995, 7.985, 7.774], [5.989, 2.004, 9.179], [3.994, 2.001, 10.603], [3.993, 7.989, 12.012], [6.025, 7.983, 13.38], [6.026, 1.968, 14.807], [4.0, 1.871, 16.142], [4.004, 3.993, 0.663], [5.977, 3.972, 2.123], [5.994, 5.989, 3.518], [3.993, 5.99, 4.93], [3.994, 4.012, 6.369], [5.993, 4.001, 7.766], [5.991, 5.986, 9.186], [3.994, 5.988, 10.604], [3.993, 3.995, 12.03], [5.996, 3.999, 13.442], [6.01, 6.02, 14.833], [3.999, 6.107, 16.215], [7.981, 0.0, 17.684], [2.011, 0.021, 18.956], [1.958, 1.958, 20.428], [7.956, 1.949, 21.804], [7.948, 0.118, 23.236], [1.992, 0.024, 24.496], [2.0, 1.991, 25.951], [7.96, 1.965, 27.305], [7.983, 3.993, 17.702], [1.927, 3.97, 19.1], [2.075, 6.026, 20.32], [7.961, 6.031, 21.802], [0.013, 3.872, 23.235], [2.002, 3.97, 24.577], [1.953, 5.997, 25.899], [7.958, 6.03, 27.298], [4.003, 0.032, 17.641], [5.978, 0.02, 19.004], [6.028, 1.973, 20.419], [4.028, 1.967, 21.79], [4.039, 0.002, 23.185], [6.003, 0.023, 24.556], [5.994, 1.939, 25.95], [4.027, 1.875, 27.229], [3.999, 3.952, 17.639], [6.06, 3.969, 19.126], [5.916, 6.011, 20.309], [4.03, 6.023, 21.781], [3.985, 3.993, 23.194], [5.988, 3.974, 24.636], [6.034, 6.051, 25.905], [4.025, 6.111, 27.234], [7.98, 0.002, 28.655], [1.998, 0.025, 29.955], [1.94, 1.975, 31.41], [7.964, 1.964, 32.823], [7.963, 3.999, 28.654], [1.904, 3.978, 30.066], [2.057, 6.021, 31.305], [7.971, 6.033, 32.827], [4.004, 0.046, 28.665], [5.991, 0.024, 30.006], [6.045, 1.973, 31.425], [4.019, 1.995, 32.755], [4.019, 3.951, 28.669], [6.084, 3.98, 30.144], [5.933, 6.025, 31.321], [4.021, 6.001, 32.752]]}, "run_times": ["r²SCAN+rVV10 relaxation of a strained layer in VASP, 2 runs (4 to 32 atoms): 76 to 1,083 s each on 16 vCPUs (Intel Xeon).", "r²SCAN and HSE06 levels of a strained layer in VASP, 2 runs (4 to 32 atoms): 237 to 1,569 s each on 16 vCPUs (AMD EPYC, Intel Xeon).", "r²SCAN levels of a strained layer, without and with spin–orbit coupling, in VASP, 2 runs (4 to 32 atoms): 44 to 634 s each on 16 vCPUs (AMD EPYC).", "r²SCAN relaxation of the superlattice in VASP (96 atoms): 1,423 s on 60 vCPUs (AMD EPYC)."]}